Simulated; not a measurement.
{"formula": "Ca7Al13", "space_group": "P-3m1", "property": "electric field gradients and quadrupole couplings", "method": {"name": "r²SCAN", "program": "dft", "known_error": "In our tests on 74 crystals, 83 quadrupole couplings of various elements lay typically 10% from the measured ones, and within 25% four times in five, though small ones can be far off."}, "notes": ["The gradients are for atoms at rest. Vzz is the tensor's principal value of largest size. A coupling is the size of eQVzz/h, for the isotope's tabulated quadrupole moment Q (Stone, IAEA, INDC(NDS)-0833, 2021). A site's number counts its element's sites in the structure's order."], "caution": "Some of these results are doubtful; see the notes after them.", "values": {"sites": {"Ca1": {"Vzz_1e21_V_per_m2": 0.39, "asymmetry": 0.0, "isotope": "43Ca", "quadrupole_coupling_size_MHz": 0.381, "highest_NQR_line_MHz": 0.082}, "Ca2": {"Vzz_1e21_V_per_m2": 0.22, "asymmetry": 0.0, "isotope": "43Ca", "quadrupole_coupling_size_MHz": 0.217, "highest_NQR_line_MHz": 0.047}, "Ca3": {"Vzz_1e21_V_per_m2": 0.17, "asymmetry": 0.0, "isotope": "43Ca", "quadrupole_coupling_size_MHz": 0.167, "highest_NQR_line_MHz": 0.036}, "Ca4": {"Vzz_1e21_V_per_m2": 0.19, "asymmetry": 0.0, "isotope": "43Ca", "quadrupole_coupling_size_MHz": 0.192, "highest_NQR_line_MHz": 0.041}, "Al1": {"Vzz_1e21_V_per_m2": 0.35, "asymmetry": 0.0, "Vzz_axis": "along c", "isotope": "27Al", "quadrupole_coupling_size_MHz": 1.26, "highest_NQR_line_MHz": 0.377}, "Al2": {"Vzz_1e21_V_per_m2": -0.51, "asymmetry": 0.0, "Vzz_axis": "along c", "isotope": "27Al", "quadrupole_coupling_size_MHz": 1.8, "highest_NQR_line_MHz": 0.541}, "Al3": {"Vzz_1e21_V_per_m2": 0.9, "asymmetry": 0.32, "Vzz_axis": "at 43° to its shortest bond (to Al)", "isotope": "27Al", "quadrupole_coupling_size_MHz": 3.17, "highest_NQR_line_MHz": 0.934}, "Al4": {"Vzz_1e21_V_per_m2": 1.06, "asymmetry": 0.12, "Vzz_axis": "at 81° to its shortest bond (to Al)", "isotope": "27Al", "quadrupole_coupling_size_MHz": 3.75, "highest_NQR_line_MHz": 1.12}}}, "structure": {"cell": {"a": 5.64, "c": 16.05}, "sites": [["Ca", "1a", 0, 0, 0], ["Ca", "2c", 0, 0, 0.3933], ["Ca", "2d", "1/3", "2/3", 0.1088], ["Ca", "2d", "1/3", "2/3", 0.3216], ["Al", "2d", "1/3", "2/3", 0.6451], ["Al", "2d", "1/3", "2/3", 0.9163], ["Al", "3f", 0.5, 0, 0.5], ["Al", "6i", 0.1627, 0.8373, 0.785]], "relaxed_in": "r²SCAN", "starting_structure": "a guess, made by putting other elements into another crystal's structure, and relaxing or resizing it with learned potentials"}, "ground_state": {"method": "r²SCAN", "program": "dft", "energy_above_hull_meV_per_atom": 9, "magnetic_order": "none"}, "notes_on_the_results": {"notes": ["At Al1, a coarser mesh of k-points changes the gradient by 9%.", "At Al2, a coarser mesh of k-points changes the gradient by 7%.", "At Al3, a coarser mesh of k-points changes the gradient by 7%.", "By Löwdin's projections, Al2's p orbital along the axis of Vzz holds 0.81 electrons, and the two across it 0.83 each on average; Al3's p orbital along the axis of Vzz holds 0.66 electrons, and the two across it 0.83 each on average; Al4's p orbital along the axis of Vzz holds 0.69 electrons, and the two across it 0.82 each on average. These counts move charge from anions to cations, so they compare only between sites with like neighbours, and to about 0.03 electron. In our tests an imbalance of under 0.2 electron followed the gradient poorly.", "At Ca1, Ca2, Ca3 and Ca4, a coarser mesh of k-points may change the gradient by up to a quarter, or by 0.04 × 10²¹ V/m² where it is small."]}, "run_times": {"this_property": ["r²SCAN single point with electric field gradients, 2 runs (20 atoms): 7 s (225 k-points) and 10 s (484 k-points) on 16 vCPUs (AMD EPYC).", "r²SCAN single point (20 atoms, 225 k-points): 6 s on 16 vCPUs (AMD EPYC).", "Together these used 6.1 vCPU-minutes."]}}